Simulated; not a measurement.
{"formula": "Cu3MgScSe4", "space_group": "P-43m", "property": "elastic stiffness", "method": {"name": "r²SCAN, from the stresses under strains of about 1% with the atoms relaxed, at 0 K", "program": "dft", "known_error": "In our tests of r²SCAN on semiconductors and insulators without moments, the bulk modulus was typically 6% from the measured one (167 crystals), and the shear modulus 4%, mostly too high (57)."}, "notes": ["The constants are the independent ones, in Voigt's notation.", "The first three moduli are a polycrystal's, as Hill's means of Reuss's and Voigt's bounds, and they give the sound speeds and the Debye temperature. The hydrostatic bulk modulus is a single crystal's, in the limit of zero pressure. The minimum conductivity is Cahill's estimate of what vibrations alone would carry in the same solid fully disordered, at high temperature, and isn't the crystal's.", "An elastically stable crystal can still have unstable vibrations.", "The remaining notes are on the crystal's structure and ground state.", "r²SCAN puts Cu's and Ag's filled d levels too high, so such a compound's gap is typically 0.6 to 1.1 eV too narrow, and can close."], "values": {"bulk_modulus_GPa": 63.0, "shear_modulus_GPa": 23.5, "young_modulus_GPa": 62.8, "poisson_ratio": 0.33, "elastically_stable": true, "elastic_constants_GPa": {"C11": 92.6, "C12": 48.2, "C44": 24.5}, "density_g_per_cm3": 4.86, "hydrostatic_bulk_modulus_GPa": 63.0, "bulk_modulus_bounds_GPa": [63.0, 63.0], "shear_modulus_bounds_GPa": [23.5, 23.6], "universal_anisotropy_index": 0.02, "bulk_over_shear_modulus": 2.68, "young_moduli_along_x_y_z_GPa": [59.6, 59.6, 59.6], "linear_compressibilities_along_x_y_z_per_TPa": [5.29, 5.29, 5.29], "longitudinal_sound_speed_km_per_s": 4.41, "transverse_sound_speed_km_per_s": 2.2, "mean_sound_speed_km_per_s": 2.47, "debye_temperature_K": 263, "minimum_lattice_thermal_conductivity_W_per_m_K": 0.63}, "structure": {"cell": {"a": 5.816}, "sites": [["Cu", "3c", 0, 0.5, 0.5], ["Mg", "1a", 0, 0, 0], ["Sc", "1b", 0.5, 0.5, 0.5], ["Se", "4e", 0.252, 0.252, 0.252]], "relaxed_in": "r²SCAN", "starting_structure": "a calculated one from the Alexandria database"}, "ground_state": {"method": "r²SCAN", "program": "dft", "energy_above_hull_meV_per_atom": 96, "magnetic_order": "none"}, "run_times": {"this_property": ["r²SCAN relaxation in a fixed cell for the elastic constants, 3 runs (9 atoms, 5×5×5 k-mesh): from 15 s (1 step) to 82 s (5 steps) on 4 vCPUs (Intel Xeon), summing to 2.7 min."]}}